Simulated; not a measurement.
{"subject": "Diffusion of one Co adatom at an A step (with a square microfacet) of Ru(0001)", "series": ["Adatoms at an A step (with a square microfacet) of Ru(0001), in which the adatom changes", "Co adatoms at an A step (with a square microfacet) of metals' close-packed faces, in which the substrate's metal changes"], "substrate": "The cell has Ru₁₀₈ and one adatom, in 8.07 × 19.12 Å at 90°, and is 24.5 Å high. It was cut from the hcp crystal (a = 2.691 Å in PBEsol, and r²SCAN+rVV10's c/a of 1.577), with close-packed rows along x, and its lowest 54 atoms are held. The slab is the vicinal (1 0 -1 8) face, whose straight steps have no kinks and lie only four or five rows apart. The clean slab was relaxed in each semilocal method, also from one random shake, which found nothing lower by over 0.02 eV. No other reconstruction was tried, whatever the real face does.", "method": {"PBEsol": "Plane-wave PAW in the DFT code, with a cutoff of 420 eV (the middle of a smooth one), 4 × 2 k-points shifted off Γ, Gaussian smearing of 0.15 eV extrapolated to zero, and a dipole correction. Spin is collinear, with a free moment. Each site and saddle is converged to 0.03 eV/Å on DFT's own forces, and each saddle's DFT curvature along its path is negative or nearly zero, unless a doubt says otherwise. Forces had an SCF tolerance of 1e-6 eV an atom, which is looser than the default. Each energy had the default, and the program's search for lower electronic states. In a magnetic slab that search keeps the order of the slab's moments.", "r²SCAN+rVV10": "Converged in the same way at its own lattice constant (+0.2%), with a cutoff of 510 eV. Its points began at PBEsol's, and it had no search of its own for other sites or paths.", "RPBE": "Converged in the same way at its own lattice constant (+1.6%), with a cutoff of 420 eV. Its points began at PBEsol's, and it had no search of its own for other sites or paths.", "search": "The learned potential PET-OMat-S v1.0.0, corrected to this case's 42 PBEsol points, proposed the structures. From 18 unlike places it found 6 sites and traced 4 paths between sites, and 2 exchanges with one surface atom, of which DFT followed the lowest if it came within about 0.6 eV of the hops. Every energy here is DFT's, but which sites a saddle joins, and the stability of each point in other directions, rest on that corrected potential.", "left_out": "The energies have no zero-point or thermal part, and no spin–orbit coupling. The cell is neutral, and the surface has no defects but those named."}, "known_errors": ["Against 5 measured barriers along steps, r²SCAN+rVV10's median error is 35% (0.27 eV), and against 10 measured Ehrlich–Schwoebel barriers it is 0.15 eV (120% of their mean size), with 0.68 eV the worst. PBEsol's are 39% and 136%, and RPBE's 30% and 98%. Always guessing the median measured value would err by 18% and 0.05 eV (44%), so both miss our marks. It was noticed afterwards that one measured descent probably counts from a trap at the step's brink. Counted so, r²SCAN+rVV10's median error falls to 0.10 eV (85%), which still misses. Real steps have kinks, at which descent can be easier. On flat faces, mostly of metals, r²SCAN+rVV10's barriers have a median error of 26% against 87 measurements, which misses our mark of 20%.", "Against 26 measured adsorption energies of metal atoms, nearly all on metals, r²SCAN+rVV10's median error is 26% (0.53 eV; always guessing the measured median gives 15%), and it binds too strongly in 21. That misses our mark of 10%.", "A harder search from other starts, begun on another potential, was made for 7 random cases of this sort (1 slower one had not ended, and may do worse). It changed none of 27 barriers by over 0.03 eV, and 1 more had a value in only one of the searches. Rearranged structures are only met by chance, and it met one over 0.1 eV below the usual search's lowest in none of those cases.", "In 4 random cases at steps, one more layer with a finer k-mesh and more vacuum changed barriers by a mean of 0.02 eV (4% of their mean size) and at most 0.05 eV, and adsorption energies by a mean of 0.01 eV (1% or less of their mean size) and at most 0.01 eV. It changed one case's Ehrlich–Schwoebel barriers by more, from +0.09 to -0.06 eV by a hop, and from -0.07 to -0.16 by exchange. Wider terraces weren't tried. "], "meanings": "An adsorption energy is from the clean slab and the free atom, and is negative where the atom binds. The terrace's hop runs along the step, between the first and second rows behind the edge's own. A barrier for descending counts from the lowest site at the brink, or from the terrace's if the brink has none. An Ehrlich–Schwoebel barrier is the descent's saddle less that of the terrace's hop. In an exchange the adatom takes the place of an atom of the edge, and pushes it out to the step's foot. Exchange on the terrace and along the foot isn't covered, though on some (100) faces it is the terrace's easier move.", "doubts": ["Some of these results are doubtful; see the notes after them."], "energies_eV": {"barrier for hopping on the terrace": {"PBEsol": 0.362, "r²SCAN+rVV10": 0.185, "RPBE": 0.27}, "barrier for hopping along the step's foot": {"PBEsol": 0.925, "r²SCAN+rVV10": 0.695, "RPBE": 0.765}, "barrier for descending by a hop": {"PBEsol": 0.738, "r²SCAN+rVV10": 0.471, "RPBE": 0.542}, "Ehrlich–Schwoebel barrier, by a hop": {"PBEsol": 0.543, "r²SCAN+rVV10": 0.481, "RPBE": 0.411}, "barrier for descending by exchange": {"PBEsol": 0.717, "r²SCAN+rVV10": 0.611, "RPBE": 0.655}, "Ehrlich–Schwoebel barrier, by exchange": {"PBEsol": 0.521, "r²SCAN+rVV10": 0.621, "RPBE": 0.525}, "energy at the step's foot, from the terrace": {"PBEsol": -0.987, "r²SCAN+rVV10": -1.003, "RPBE": -0.828}, "adsorption energy at the step's foot": {"PBEsol": -5.707, "r²SCAN+rVV10": -4.939, "RPBE": -4.287}}, "agreement_between_methods": ["The barrier for hopping along the step's foot spans 0.230 eV among these 3 methods, or 29% of their mean size.", "The adsorption energy at the step's foot spans 1.420 eV among these 3 methods, or 29% of their mean size.", "Of descent by a hop and descent by exchange, descent by a hop is lower in r²SCAN+rVV10 and RPBE, while descent by exchange is lower in PBEsol.", "They agree on the sign of each energy that more than one of them gives."], "rates_per_second": {"about": "At 25, 100, 250 and 400 °C, for crossing one copy of that saddle from the site that its barrier counts from, by transition-state theory with no tunnelling or recrossing. Every method takes PBEsol's prefactors, which treat the adatom alone, on a held slab, as a quantum harmonic oscillator. The prefactors haven't been checked against measurements, and an error of 0.1 eV in a barrier changes a rate 49-fold at 25 °C and 5.6-fold at 400 °C.", "hopping on the terrace": {"prefactor": "3.5e12, 3.5e12, 3.5e12, 3.5e12 (from vibrations of 3.9, 4.0 and 6.6 THz at the site, and 4.5 and 6.6 THz across the saddle)", "PBEsol": "2.6e6, 4.5e7, 1.1e9, 6.7e9", "r²SCAN+rVV10": "2.6e9, 1.1e10, 5.7e10, 1.4e11", "RPBE": "9.5e7, 7.8e8, 8.7e9, 3.3e10", "fastest_over_slowest": "9.8e2, 2.5e2, 51, 21"}, "hopping along the step's foot": {"prefactor": "8.1e12, 8.0e12, 7.9e12, 7.9e12 (from vibrations of 4.2, 4.6 and 6.5 THz at the site, and 2.4 and 6.8 THz across the saddle)", "PBEsol": "1.9e-3, 2.6e0, 9.7e3, 9.3e5", "r²SCAN+rVV10": "1.4e1, 3.3e3, 1.6e6, 4.9e7", "RPBE": "9.5e-1, 3.7e2, 3.4e5, 1.5e7", "fastest_over_slowest": "7.7e3, 1.3e3, 1.6e2, 53"}, "descending by a hop": {"prefactor": "3.7e12, 3.6e12, 3.6e12, 3.6e12 (from vibrations of 3.7, 3.7 and 6.9 THz at the site, and 4.1 and 6.4 THz across the saddle)", "PBEsol": "1.2e0, 3.9e2, 2.8e5, 1.1e7", "r²SCAN+rVV10": "4.0e4, 1.6e6, 1.1e8, 1.1e9", "RPBE": "2.5e3, 1.7e5, 2.2e7, 3.2e8", "fastest_over_slowest": "3.3e4, 4.0e3, 3.7e2, 1.0e2"}, "descending by exchange": {"prefactor": "3.5e12, 3.5e12, 3.5e12, 3.5e12 (assumed to be that for hopping on the terrace, so these rates may be tenfold off or more)", "PBEsol": "2.6e0, 7.2e2, 4.3e5, 1.5e7", "r²SCAN+rVV10": "1.6e2, 1.9e4, 4.5e6, 9.2e7", "RPBE": "3.0e1, 4.9e3, 1.7e6, 4.3e7", "fastest_over_slowest": "62, 27, 10, 6.2"}}, "sites_and_saddles_in_PBEsol": {"terrace site": {"nearest_neighbours_A": "2 Ru at 2.32, 1 Ru at 2.33", "distance_beyond_the_edge's_row_A": -2.96, "height_over_the_edge's_row_A": 1.69, "most_displaced_atom_of_the_slab": "Ru, by 0.11 Å", "adatom's_Bader_charge_e": 0.1, "adatom's_Hirshfeld_moment_muB": 1.61, "cell's_moment_muB": 1.58, "change_in_the_work_function_eV": -0.19, "atoms_around_the_adatom_A": "Co 0.00 0.00 0.00; Ru -1.43 1.16 -1.41; Ru 1.43 1.16 -1.41; Ru 0.00 -1.28 -1.94; Ru 0.00 3.30 -0.98; Ru -2.70 -1.19 -1.95; Ru 2.70 -1.19 -1.95; Ru 0.00 0.79 -3.62"}, "saddle on the terrace": {"energy_over_the_terrace_site_eV": 0.362, "nearest_neighbours_A": "2 Ru at 2.28, 1 Ru at 2.68", "distance_beyond_the_edge's_row_A": -3.5, "height_over_the_edge's_row_A": 1.78, "most_displaced_atom_of_the_slab": "Ru, by 0.13 Å", "adatom's_Bader_charge_e": 0.13, "adatom's_Hirshfeld_moment_muB": 1.87, "cell's_moment_muB": 2.08, "change_in_the_work_function_eV": -0.22, "adatom's_rough_share_of_the_motion_along_the_path": 0.95, "atoms_around_the_adatom_A": "Co 0.00 0.00 0.00; Ru 0.95 -0.74 -1.93; Ru -0.52 1.74 -1.38; Ru -1.78 -0.66 -1.88; Ru 2.23 1.64 -1.40; Ru -0.44 -2.92 -2.44; Ru -3.16 1.66 -1.42; Ru 0.89 1.33 -3.60; Ru 0.90 3.84 -0.97; Ru 3.61 -0.65 -1.94"}, "site at the brink": {"energy_over_the_terrace_site_eV": 0.167, "nearest_neighbours_A": "2 Ru at 2.33, 1 Ru at 2.34", "distance_beyond_the_edge's_row_A": -0.66, "height_over_the_edge's_row_A": 1.72, "most_displaced_atom_of_the_slab": "Ru, by 0.09 Å", "adatom's_Bader_charge_e": 0.07, "adatom's_Hirshfeld_moment_muB": 1.56, "cell's_moment_muB": 1.36, "change_in_the_work_function_eV": -0.17, "atoms_around_the_adatom_A": "Co 0.00 0.00 0.00; Ru 1.40 1.10 -1.51; Ru -1.40 1.10 -1.51; Ru 0.00 -1.22 -2.00; Ru 2.69 -1.12 -1.99; Ru -2.70 -1.12 -1.99; Ru 0.00 0.83 -3.63"}, "saddle of the descent by a hop": {"energy_over_the_terrace_site_eV": 0.905, "nearest_neighbours_A": "2 Ru at 2.27", "distance_beyond_the_edge's_row_A": 0.9, "height_over_the_edge's_row_A": 1.58, "most_displaced_atom_of_the_slab": "Ru, by 0.07 Å", "adatom's_Bader_charge_e": 0.11, "adatom's_Hirshfeld_moment_muB": 1.91, "cell's_moment_muB": 2.04, "change_in_the_work_function_eV": -0.17, "adatom's_rough_share_of_the_motion_along_the_path": 0.96, "atoms_around_the_adatom_A": "Co 0.00 0.00 0.00; Ru 1.40 -0.52 -1.70; Ru -1.40 -0.52 -1.70; Ru 0.00 -2.65 -2.18; Ru 0.00 -0.71 -3.84; Ru 1.35 1.59 -3.31; Ru -1.35 1.59 -3.31"}, "saddle of the descent by exchange": {"energy_over_the_terrace_site_eV": 0.884, "nearest_neighbours_A": "1 Ru at 2.20, 1 Ru at 2.30, 1 Ru at 2.45", "distance_beyond_the_edge's_row_A": -0.49, "height_over_the_edge's_row_A": 1.01, "most_displaced_atom_of_the_slab": "Ru, by 1.30 Å, with its neighbours 1 Co at 2.20, 1 Ru at 2.37, 1 Ru at 2.38, 1 Ru at 2.66 Å", "adatom's_Bader_charge_e": 0.05, "adatom's_Hirshfeld_moment_muB": 1.45, "cell's_moment_muB": 1.74, "change_in_the_work_function_eV": -0.03, "adatom's_rough_share_of_the_motion_along_the_path": 0.53, "atoms_around_the_adatom_A": "Co 0.00 0.00 0.00; Ru 1.20 1.74 -0.61; Ru -0.91 -1.60 -1.38; Ru -2.19 0.73 -0.84; Ru 1.81 -1.46 -1.30; Ru -0.84 0.52 -2.98; Ru 1.81 0.53 -2.90; Ru 3.32 0.67 -0.82; Ru 0.44 2.86 -2.55; Ru 0.47 -1.76 -3.51; Ru -3.57 -1.50 -1.36"}, "site at the step's foot": {"energy_over_the_terrace_site_eV": -0.987, "nearest_neighbours_A": "2 Ru at 2.38, 2 Ru at 2.53, 1 Ru at 2.60", "distance_beyond_the_edge's_row_A": 2.21, "height_over_the_edge's_row_A": -0.13, "most_displaced_atom_of_the_slab": "Ru, by 0.06 Å", "adatom's_Bader_charge_e": 0.12, "adatom's_Hirshfeld_moment_muB": 1.59, "cell's_moment_muB": 1.64, "change_in_the_work_function_eV": -0.03, "atoms_around_the_adatom_A": "Co 0.00 0.00 0.00; Ru 1.39 -0.09 -1.94; Ru -1.39 -0.09 -1.94; Ru 1.33 -2.13 -0.35; Ru -1.33 -2.13 -0.35; Ru 0.00 2.15 -1.46; Ru 0.00 -2.39 -2.48; Ru -2.70 2.16 -1.49; Ru 2.70 2.16 -1.49; Ru 0.00 1.13 -3.85"}, "saddle along the step's foot": {"energy_over_the_terrace_site_eV": -0.062, "nearest_neighbours_A": "1 Ru at 2.25, 1 Ru at 2.56", "distance_beyond_the_edge's_row_A": 2.64, "height_over_the_edge's_row_A": -0.07, "most_displaced_atom_of_the_slab": "Ru, by 0.10 Å", "adatom's_Bader_charge_e": 0.17, "adatom's_Hirshfeld_moment_muB": 1.87, "cell's_moment_muB": 2.0, "change_in_the_work_function_eV": -0.09, "adatom's_rough_share_of_the_motion_along_the_path": 0.97, "atoms_around_the_adatom_A": "Co 0.00 0.00 0.00; Ru 0.00 -0.50 -2.20; Ru 0.00 -2.51 -0.52; Ru 1.33 1.73 -1.61; Ru -1.33 1.73 -1.61; Ru 2.69 -0.48 -2.10; Ru -2.69 -0.47 -2.10; Ru 2.69 -2.58 -0.50; Ru -2.69 -2.58 -0.50; Ru 1.35 -2.79 -2.63; Ru -1.35 -2.79 -2.63"}}, "clean_surface": {"work_function_eV": {"PBEsol": 4.84, "r²SCAN+rVV10": 4.81, "RPBE": 4.54}, "largest_Hirshfeld_moment_of_an_atom_muB": {"PBEsol": 0.0, "r²SCAN+rVV10": 1.0, "RPBE": 0.0}}, "free_atom": {"moment_muB": {"PBEsol": 3.0, "r²SCAN+rVV10": 3.0, "RPBE": 3.0}}, "notes_on_the_results": {"doubts": ["For the saddle of the descent by exchange, the program warned in r²SCAN+rVV10 that it couldn't confirm the electronic state as the lowest.", "The clean slab is magnetic in r²SCAN+rVV10 (up to 1.00 μB on an atom), but not in PBEsol and RPBE. That magnetism may be an error of the functional, which its values then carry."]}, "run_times": ["r²SCAN+rVV10 relaxation of a bulk metal in the DFT code (2 atoms): 12 s on 8 vCPUs (AMD EPYC).", "r²SCAN+rVV10 relaxation of a clean slab (108 atoms): 6,406 s on 16 vCPUs (AMD EPYC).", "PBEsol relaxation of a bulk metal in the DFT code (2 atoms): 8 s on 8 vCPUs (AMD EPYC).", "PBEsol relaxation of a clean slab, 2 runs (108 atoms): 129 to 625 s each on 16 vCPUs (AMD EPYC).", "search for sites and paths on the learned potential PET-OMat-S v1.0.0 (109 atoms): 217 s on 8 vCPUs (AMD EPYC).", "PBEsol single points that steer the search in the DFT code, 7 runs (109 atoms): 155 to 512 s each on 16 vCPUs (AMD EPYC, AMD EPYC 9755, Intel Xeon).", "search for sites and paths on the learned potential PET-OMat-S v1.0.0, corrected to the DFT points so far, 3 runs (109 atoms): 170 to 423 s each on 8 vCPUs (AMD EPYC).", "PBEsol points that settle a minimum, and its search for lower states, in the DFT code, 3 runs (109 atoms): 547 to 1,213 s each on 16 vCPUs (AMD EPYC, Intel Xeon, Intel Xeon 6975P-C).", "PBEsol points that settle a saddle, and its search for lower states, in the DFT code, 4 runs (109 atoms): 1,010 to 3,966 s each on 16 vCPUs (AMD EPYC, Intel Xeon).", "PBEsol single point of a clean slab, with the search for lower states, in the DFT code (108 atoms): 435 s on 16 vCPUs (AMD EPYC).", "PBEsol states of a free atom in the DFT code (1 atoms): 26 s on 8 vCPUs (AMD EPYC).", "PBEsol single points for the adatom's vibrations in the DFT code, 6 runs (109 atoms): 824 to 2,025 s each on 16 vCPUs (AMD EPYC, AMD EPYC 9755, Intel Xeon, Intel Xeon 6975P-C).", "single point of the clean slab, with no result as it ran out of memory: 6,578 s on 16 vCPUs (Intel Xeon).", "r²SCAN+rVV10 single point of a clean slab, with the search for lower states, in the DFT code (108 atoms): 8,315 s on 32 vCPUs (AMD EPYC 9755).", "r²SCAN+rVV10 states of a free atom in the DFT code (1 atoms): 152 s on 8 vCPUs (AMD EPYC).", "r²SCAN+rVV10 points that settle a minimum, and its search for lower states, in the DFT code, 3 runs (109 atoms): 6,681 to 13,107 s each on 32 vCPUs (AMD EPYC 9755, Intel Xeon).", "r²SCAN+rVV10 points that settle a saddle, and its search for lower states, in the DFT code, 4 runs (109 atoms): 10,973 to 27,719 s each on 32 vCPUs (AMD EPYC 9755, Intel Xeon).", "RPBE relaxation of a bulk metal in the DFT code (2 atoms): 8 s on 8 vCPUs (AMD EPYC).", "RPBE relaxation of a clean slab, 2 runs (108 atoms): 229 to 538 s each on 16 vCPUs (AMD EPYC).", "RPBE single point of a clean slab, with the search for lower states, in the DFT code (108 atoms): 675 s on 16 vCPUs (AMD EPYC).", "RPBE states of a free atom in the DFT code (1 atoms): 30 s on 8 vCPUs (AMD EPYC).", "RPBE points that settle a minimum, and its search for lower states, in the DFT code, 3 runs (109 atoms): 671 to 2,188 s each on 16 vCPUs (AMD EPYC, Intel Xeon, Intel Xeon 6975P-C).", "RPBE points that settle a saddle, and its search for lower states, in the DFT code, 3 runs (109 atoms): 1,403 to 2,929 s each on 16 vCPUs (AMD EPYC, Intel Xeon).", "RPBE points that settle a saddle, and its search for lower states, in the DFT code (109 atoms): 4,478 s on 32 vCPUs (Intel Xeon)."]}